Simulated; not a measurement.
{"step": "CH3CH(CH3)OH* → CH3C(CH3)OH* + H*", "face": "Rh(111)", "about": "Part of a network of reactions for the thermal atomic layer deposition of Rh on itself. The slab was cut from the crystal at rev-vdW-DF2's lattice (a = 3.811 Å), and is 6.6 Å thick, with its lowest 50% of atoms held. In rev-vdW-DF2's tests of this slab with Cl, CO and an adatom, a finer k-mesh than the energies' moved an energy of adsorption by up to 0.01 eV (0.6%), a wider cell (where the site was the same) by 0.04 eV (2.1%), and more held layers by 0.06 eV (3.0%), where the percentages are of those energies' mean size. The clean slab has no moment in rev-vdW-DF2, but r²SCAN+rVV10 has a magnetic state that is 3 meV an atom lower, which isn't used.", "method": "Plane-wave PAW DFT in our DFT code. rev-vdW-DF2 made the structures and vibrations, from starts that learned potentials proposed, and r²SCAN+rVV10, optB88-vdW and RPBE are single points on those structures. optB88-vdW is close kin to rev-vdW-DF2, so their agreement shows little, and RPBE has no dispersion, so it binds large fragments too weakly. A star marks what is adsorbed. Each fragment is alone in its cell on a clean face, where a film that grows is crowded and rough. Energies are electronic, with no zero-point energy unless they say so. The slab is Rh64, with its lowest 32 atoms held, in a cell of 1.01 nm² by 25 Å, with a dipole correction. Its k-mesh is 2×2 shifted for structures and 3×3 shifted for energies, which are extrapolated from a Gaussian smearing of 0.2 eV. Each energy had a search for lower electronic states. rev-vdW-DF2's also tested for a magnet, and the other methods have spin only where it found one. Wavenumbers are with the slab held still, so by the reduced mass the stretch of a bond to one of its atoms is too low, by up to about half where that atom is much the lighter. Reactants and products are each at their lowest found, and apart, from runs that aren't among those timed here. Free molecules and solids were relaxed in rev-vdW-DF2 too, in cells and meshes of their own, and each method has one cutoff for them and the slab. Atoms count as bonded within 1.22 times the sum of their covalent radii plus 0.1 Å, and hollows of different stacking aren't told apart.", "search": "The learned potential PET-MAD began 18 scans and 40 guesses with the bonds half made, and refined the lowest, which it also tried at 24 other places. Another learned potential climbed from 32 copies of the lowest tops. DFT tried 4 of the lowest paths, and a lower one may exist. Moves between sites and conformers are taken to be faster than the step. One calculator jumped between all these structures, which is the likely cause of any warning on its trajectory's energy.", "known_errors": ["Against 15 barriers of small molecules on Ru, Rh, Ir and NiAl, derived from measurements (three are those of functionals that match molecular beams, one of them RPBE), the mean absolute error was 0.41 eV (46% of the mean size) in rev-vdW-DF2, 0.50 (55%) in r²SCAN+rVV10, 0.35 (39%) in optB88-vdW and 0.16 (18%) in RPBE. On average rev-vdW-DF2 put the 7 from the gas 0.56 eV (77%) too low, the 5 splittings on the surface 0.29 eV (31%) too low and the 3 recombinations 0.28 eV (22%) too high. In rev-vdW-DF2, 29 differences between them of over 0.2 eV (0.87 on average) were 58% off, and 86% had the right sign. So rev-vdW-DF2 missed our pass mark (0.2 eV and 25%, with differences under 50% off and 85% right in sign). RPBE met it. Trends between faces are barely tested. No measured case had a halogen, a precursor or a large ligand, or was on Mo or a silicide.", "A random 162 steps were searched again on PET-MAD alone, about three times as hard and from another seed. In rev-vdW-DF2 its top was over 0.1 eV lower (about 14% of a typical barrier) in 24, and that much higher in 11. Only 10 of the lower ones were converged saddles that lead to the products, and those were at most 0.5 eV lower.", "As a test of the program alone, VASP made r²SCAN+rVV10 single points on the same structures for 1099 steps of smaller fragments without spin. Its barriers differed from our DFT code's by a mean 0.004 eV (0.6% of their mean size), and by at most 0.03."], "outcome": "The top is a saddle that was converged on DFT's forces, with a negative curvature along its mode. DFT relaxations from its two sides gave the structures before and after it. Those could stop at 0.05 eV/Å, so either may be a shelf and no true minimum.", "top_above_the_reactants_eV": {"rev-vdW-DF2": 0.79, "r²SCAN+rVV10": 0.76, "optB88-vdW": 0.88, "RPBE": 1.1, "range": "0.34 eV, 39% of their mean size (0.12 eV without RPBE)"}, "top_above_the_free_molecule_eV": {"rev-vdW-DF2": -0.04, "r²SCAN+rVV10": -0.27, "optB88-vdW": -0.02, "RPBE": 1.16, "range": "1.43 eV, 384% of their mean size (0.25 eV without RPBE)", "signs": "differ, but only by RPBE's"}, "reaction_energy_eV": {"rev-vdW-DF2": -0.11, "r²SCAN+rVV10": -0.23, "optB88-vdW": -0.02, "RPBE": 0.32, "range": "0.55 eV, 324% of their mean size (0.21 eV without RPBE)", "signs": "differ, but only by RPBE's"}, "rates": {"about": "By transition-state theory, at kT/h over the highest in free energy of the top and the two sides, with no tunnelling, diffusion or count of equivalent paths. Where two fragments meet, a constant is per site, and is to be multiplied by both coverages. The adsorbate's atoms vibrate harmonically on a rigid slab, with imaginary modes and those under 50 cm⁻¹ raised to that, which understates the entropy of what is loosely bound.", "°C": [200, 300, 400], "forward": {"rev-vdW-DF2_zero_point_change_to_the_top_eV": -0.16, "rev-vdW-DF2_prefactor_over_the_top_at_300_°C_per_s": "2.3e+12", "log10_rate_constant_per_s": {"rev-vdW-DF2": [5.6, 6.8, 7.7], "r²SCAN+rVV10": [5.9, 7.1, 8.0], "optB88-vdW": [4.7, 6.1, 7.1], "RPBE": [2.2, 4.1, 5.4], "range": [3.7, 3.0, 2.6], "range_without_RPBE": [1.2, 1.0, 0.9]}}, "backward": {"rev-vdW-DF2_zero_point_change_to_the_top_eV": 0.0, "rev-vdW-DF2_prefactor_over_the_top_at_300_°C_per_s": "3.3e+13", "log10_rate_constant_per_s": {"rev-vdW-DF2": [3.8, 5.6, 6.8], "r²SCAN+rVV10": [2.8, 4.8, 6.1], "optB88-vdW": [3.9, 5.6, 6.8], "RPBE": [5.0, 6.6, 7.7], "range": [2.2, 1.8, 1.6], "range_without_RPBE": [1.1, 0.8, 0.7]}}, "from_the_gas": {"about": "Of an ideal gas that is trapped at every collision, and then either leaves or takes this step, on 15 sites a nm².", "collisions_per_site_and_s_at_10_Pa": [10000.0, 9500.0, 8700.0], "log10_chance_per_collision": {"rev-vdW-DF2": [-2.7, -2.9, -2.9], "r²SCAN+rVV10": [-0.4, -0.8, -1.2], "optB88-vdW": [-2.9, -3.0, -3.0], "RPBE": [-15.5, -13.4, -11.9], "range": [15.1, 12.6, 10.7], "range_without_RPBE": [2.5, 2.2, 1.8]}}}, "in_rev-vdW-DF2": {"apart": {"CH3CH(CH3)OH*": "O to 1 Rh", "CH3C(CH3)OH*": "C to 1 Rh; O to 1 Rh", "H*": "H to 3 Rh"}, "along_the_path": {"before": {"eV_against_the_top_on_the_structures_mesh": -0.79, "parting_C5–H6_Å": 1.11, "bonded": "O to 1 Rh"}, "top": {"eV_against_the_top_on_the_structures_mesh": 0.0, "parting_C5–H6_Å": 1.49, "bonded": "C to 1 Rh; H to 1 Rh; O to 1 Rh"}, "after": {"eV_against_the_top_on_the_structures_mesh": -0.87, "parting_C5–H6_Å": 2.6, "bonded": "C to 1 Rh; H to 3 Rh; O to 1 Rh"}}, "at_the_top": {"bonds_to_the_slab_Å": {"C5–Rh(s)": [2.37], "H6–Rh(s)": [1.6], "O11–Rh(s)": [2.3]}, "own_bonds_Å": {"C1–C5": 1.51, "C5–C7": 1.52, "C5–O11": 1.45}, "bader_charge_e": 0.08, "bader_charges_e": {"C1": 0.03, "C5": 0.35, "C7": 0.02, "O11": -1.0}, "work_function_eV": {"clean": 5.43, "with_it": 4.48}, "d_band_centre_of_the_bonded_atoms_when_clean_eV": -1.77, "largest_move_of_a_slab_atom_Å": 0.15, "wavenumbers_cm-1": "781i 58 74 85 109 217 235 259 304 385 428 510 520 558 730 887 913 982 1063 1084 1126 1290 1346 1362 1397 1410 1423 1430 2020 2881 2916 2964 2984 3017 3024 3361", "structure_Å": "C1 0.00 0.00 3.08; H2 1.03 0.35 3.20; H3 -0.54 0.74 2.45; H4 -0.49 -0.04 4.06; C5 -0.04 -1.38 2.44; H6 1.18 -1.22 1.60; C7 0.58 -2.47 3.30; H8 1.63 -2.25 3.51; H9 0.54 -3.44 2.79; H10 0.03 -2.53 4.26; O11 -1.44 -1.67 2.23; H12 -1.54 -2.65 2.16; Rh(s) 0.55 -1.42 0.15; Rh(s) -2.12 -1.41 0.05"}}, "notes": ["No barrier was sought between the gas and its adsorbed state."], "run_times": ["a search for a fragment's poses with the learned potential PET-MAD (76 atoms): 473 s on 16 vCPUs (AMD EPYC).", "a search for a step's saddles with the learned potential PET-MAD (76 atoms): 1,093 s on 16 vCPUs (AMD EPYC).", "rev-vdW-DF2 search for a saddle and its ends in our DFT code, with the learned potential PET-MAD choosing the steps, 2 runs (76 atoms): 412 to 823 s each on 16 vCPUs (AMD EPYC).", "rev-vdW-DF2 relaxation of a slab in our DFT code (64 atoms): 27 s on 16 vCPUs (AMD EPYC).", "rev-vdW-DF2 single point on a slab in our DFT code, with a search for lower electronic states, 3 runs (64 to 76 atoms): 18 to 387 s each on 16 vCPUs (AMD EPYC).", "r²SCAN+rVV10 single point on a slab in our DFT code, with a search for lower electronic states, 2 runs (64 to 76 atoms): 101 to 235 s each on 16 vCPUs (AMD EPYC).", "optB88-vdW single point on a slab in our DFT code, with a search for lower electronic states, 2 runs (64 to 76 atoms): 40 to 80 s each on 16 vCPUs (AMD EPYC, Intel Xeon).", "RPBE single point on a slab in our DFT code, with a search for lower electronic states, 2 runs (64 to 76 atoms): 29 to 63 s each on 16 vCPUs (AMD EPYC).", "searches for saddles and their ends with a learned potential, and not DFT (76 atoms): 20 s on one shared H100.", "rev-vdW-DF2 force constants of an adsorbate by finite differences in our DFT code, 2 runs (76 atoms): 689 to 773 s each on 16 vCPUs (AMD EPYC)."]}